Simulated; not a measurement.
{"what": "The least recoil energy that knocks SiCl(OH) off a surface, as in sputtering and in the ion step of plasma atomic layer etching", "surface": "bare α-quartz SiO₂(0001), closed by siloxane bridges, then modified (added HCl: 5 in the cell, or 3.5 per nm²)", "kick": "It's given to the group SiCl(OH), led by its Si, along the outward normal. All its atoms get the same velocity, whereas a real collision usually hits one. Of a recoil of the Si alone, only 35% would be the motion of the group as a whole, so its threshold could be quite different.", "series": "Other records change the material, its ending, the modifier, its coverage, the kicked atoms or the angle.", "method": "Born–Oppenheimer molecular dynamics in plane-wave PAW DFT, with r²SCAN in VASP, a cutoff of 400 eV and no dipole correction. It has Γ alone, Gaussian smearing of 0.08 eV, whose free energy it follows, and the PAW files Cl, H, O and Si.", "search": "The kicked atoms are given one common velocity, and the rest start still, at 0 K. Velocity Verlet moves them on VASP's forces, with no thermostat and a time step that keeps each move under about 0.1 Å. As bonds stretch, the electrons are solved again from spin-polarised starts, and a lower state is taken. A trial near the threshold then goes back to about where that state became the lower. The energy that it still gains is added to the outward motion of the kicked atoms and their ligands. A trial ends once the leading atom has turned back, or has come clear, with whatever it carries, by 2.5 Å more than the covalent radii's sum and at least 4 Å, or by 0.8 Å less once it's over the whole slab and pulled by under 0.2 eV/Å. One that does neither in 1.6 ps or 700 steps, or that nears the slab's next image, counts as not leaving. One that is clear counts as leaving if it has energy to spare. That is its kinetic energy along the normal, less the binding that remains and the numerical drift of the total energy, of which a hot molecule, or one with atoms that weren't kicked, is charged only its rise's share. The binding comes from the slab and the fragment calculated apart, each neutral and as it stands. Kicks are tried until one that takes it off and one that doesn't lie within 6%. That assumes that a stronger kick never does less, which can fail where the atom runs into others or can take them with it. Where that seemed likely, a weaker kick was tried too.", "limits": "This is one site and one direction, and counts only the first flight. What leaves is taken to be neutral, and the electrons stay in their lowest state that was found. Their total spin is free to change, which a real flight may be too quick for, and would then cost more. There are no vibrations, which would spread the threshold, and no spin–orbit coupling, which would lower it for a heavy open-shell atom. It isn't the ion energy at which sputtering begins, since an ion passes on only part of its energy, and that has to be turned outwards.", "check_against_measurements": "Three thresholds in r²SCAN were checked against electron-beam damage. A threshold's largest part is the energy to free an atom, which was checked by 24 elements' cohesive energies, without zero-point or spin–orbit terms. In r²SCAN those are a mean of 0.36 eV (6%) off, and the differences between elements 0.51 eV (25%), of which 94% have the right sign. The three thresholds meet the marks that were set beforehand, and those differences miss theirs, of 20%. Neither check has a surface of this sort, so it's unchecked.", "slab": "Cl₅H₁₉O₇₇Si₃₅, over 144 Å². The slab was cut from the bulk crystal, with five planes of Si. Its lowest layers are held at the bulk's places, and their cut bonds are capped with OH. Its top was annealed with the learned potential PET-MAD-S 1.6, and r²SCAN+rVV10 then chose among several forms. Of the surface before its modification: Its highest filled level lies at its back. The modified layer is the lowest, in r²SCAN+rVV10 in our DFT code, of those that learned potentials proposed after 6,075 trial structures. A plasma leaves a layer that is less ordered, and often thicker. Its lattice is r²SCAN+rVV10's, from our DFT code. Its free atoms were relaxed in r²SCAN in VASP, to a largest force of 0.03 eV/Å.", "threshold_in_r²SCAN": {"eV": 26.1, "between_eV": [25.36, 26.79], "found": "as the middle of those two kicks, to within 2.7%", "the_Si_leaves_just_above_it_as": "Si(OH)Cl", "ratio_to_the_frozen_removal_energy": 2.42}, "doubts": ["Some of these results are doubtful; see the notes after them."], "the_kicked_atoms": {"about": "In r²SCAN, before the kick. Bonds are judged by distance, up to 1.25 times the covalent radii's sum, but none is counted between a compound's cations, and only one for an H on a non-metal. Bader's charges scatter by about 0.1 e between like atoms.", "kicked_mass_Da": 80.5, "depth_of_the_Si_under_the_highest_atom_Å": 2.12, "bonds_to_the_rest_Å": {"Si–O": [1.61, 1.61]}, "bonds_within_the_group_Å": {"Si–O": [1.61], "Si–Cl": [2.06], "O–H": [0.97]}, "Bader_charges_e": {"the_kicked_Si": 3.17, "the_whole_group": 1.62, "mean_of_the_atoms_that_hold_it": {"O": -1.62}}, "the_slab's_gap_on_these_k_points_eV": 6.43}, "frozen_removal_energy": {"about": "The energy to take the kicked atoms far away with every atom frozen, theirs and the slab's, as single points on the r²SCAN structure. The slab and the free atoms are each neutral, and each the lowest that a few starting spins led to. The other methods start from r²SCAN's electronic states, and only rVV10 has long-range dispersion. Nothing relaxes, so it's more than a desorption energy.", "eV": {"r²SCAN": 10.76, "r²SCAN+rVV10": 11.09, "PBEsol": 10.76, "RPBE": 9.3, "HSE06": 10.43}, "the_methods": "agree that it costs energy", "spread_eV": 1.79, "spread_%_of_r²SCAN's": 16.6, "moments_in_r²SCAN_μB": {"free SiCl(OH)": 0, "the slab that is left": 2.0}}, "trials_in_r²SCAN": [{"kick_eV": 15.37, "outcome": "the Si turned back", "kicked_atoms_that_tore_off_the_Si": ["Cl"], "others_that_flew_clear_and_were_taken_out": ["Cl, with 1.46 eV along the normal"], "after_fs": 102, "steps_calculated": 82, "highest_rise_of_the_group's_centre_Å": 2.2, "gained_by_changes_of_spin_state_eV": 0.01, "drift_of_the_total_energy_%_of_the_kick": 1.4}, {"kick_eV": 19.21, "outcome": "the Si turned back", "kicked_atoms_that_tore_off_the_Si": ["Cl"], "others_that_flew_clear_and_were_taken_out": ["Cl, with 1.85 eV along the normal"], "after_fs": 107, "steps_calculated": 112, "highest_rise_of_the_group's_centre_Å": 2.48, "gained_by_changes_of_spin_state_eV": 0.02, "drift_of_the_total_energy_%_of_the_kick": 1.8}, {"kick_eV": 24.01, "outcome": "the Si turned back", "kicked_atoms_that_tore_off_the_Si": ["Cl"], "others_that_flew_clear_and_were_taken_out": ["Cl, with 4.33 eV along the normal"], "after_fs": 89, "steps_calculated": 89, "highest_rise_of_the_group's_centre_Å": 3.0, "gained_by_changes_of_spin_state_eV": 0.03, "drift_of_the_total_energy_%_of_the_kick": 0.9}, {"kick_eV": 25.36, "outcome": "Si(OH) comes clear, but would fall back", "kicked_atoms_that_tore_off_the_Si": ["Cl"], "others_that_flew_clear_and_were_taken_out": ["Cl, with 4.77 eV along the normal"], "after_fs": 165, "steps_calculated": 175, "highest_rise_of_the_group's_centre_Å": 4.43, "kinetic_energy_along_the_normal_eV": 0.29, "binding_that_remains_eV": 0.73, "spare_eV": -0.54, "gained_by_changes_of_spin_state_eV": 0.04, "drift_of_the_total_energy_%_of_the_kick": 1.4}, {"kick_eV": 26.79, "outcome": "Si(OH)Cl leaves", "after_fs": 79, "steps_calculated": 88, "highest_rise_of_the_group's_centre_Å": 4.29, "kinetic_energy_along_the_normal_eV": 8.18, "binding_that_remains_eV": 0.25, "spare_eV": 7.86, "gained_by_changes_of_spin_state_eV": 0.03, "drift_of_the_total_energy_%_of_the_kick": 0.5}, {"kick_eV": 29.89, "outcome": "SiCl(OH) leaves", "after_fs": 64, "steps_calculated": 67, "highest_rise_of_the_group's_centre_Å": 4.12, "kinetic_energy_along_the_normal_eV": 13.27, "binding_that_remains_eV": 0.21, "spare_eV": 13.0, "gained_by_changes_of_spin_state_eV": 0.01, "drift_of_the_total_energy_%_of_the_kick": 0.3}, {"kick_eV": 37.22, "outcome": "SiCl(OH) leaves", "after_fs": 44, "steps_calculated": 52, "highest_rise_of_the_group's_centre_Å": 3.51, "kinetic_energy_along_the_normal_eV": 22.93, "binding_that_remains_eV": 0.32, "spare_eV": 22.53, "gained_by_changes_of_spin_state_eV": 0.07, "drift_of_the_total_energy_%_of_the_kick": 0.3}], "the_slowest_flight_that_left": {"about": "In r²SCAN, after the kick of 26.79 eV. The rise, the kinetic energy and the pull are along the normal, for the centre of mass of the kicked atoms with any ligands that hung on them, less any that have broken away. Their moment is that within the PAW spheres, which hold only part of it.", "columns": ["fs", "rise_Å", "kinetic_energy_eV", "the_cell's_potential_energy_eV", "pull_back_eV_per_Å", "moment_μB"], "rows": [[6.75, 0.53, 24.14, 2.43, 8.18, 0.0], [13.64, 1.03, 19.67, 5.78, 9.19, 0.0], [22.11, 1.57, 14.94, 9.19, 8.21, 0.0], [30.0, 2.02, 11.87, 11.65, 5.33, 0.33], [40.03, 2.53, 9.98, 13.73, 2.6, 0.65], [50.32, 3.02, 9.0, 14.43, 1.37, 0.65], [61.19, 3.51, 8.51, 15.17, 0.75, 0.45], [72.48, 4.02, 8.25, 15.15, 0.31, 0.15]], "hardest_pull_eV_per_Å": 9.2, "at_a_rise_of_Å": 0.87, "as_Si(OH)Cl_comes_clear": {"angle_from_the_normal_deg": 8, "kinetic_energy_of_its_sideways_motion_eV": 0.17, "kinetic_energy_of_its_rotation_and_vibration_eV": 0.72, "kinetic_energy_of_the_slab_eV": 1.63, "largest_move_of_an_atom_of_the_slab_Å": 1.22}}, "tests_of_the_method": {"The frozen removal energy in r²SCAN on a shifted 2×2 mesh": {"eV": 10.76, "difference_eV": 0.0, "difference_%": 0.0}}, "structure": {"about": "In Å, with atoms counted from 0.", "cell": [[12.878, 0.0, 0.0], [-6.439, 11.153, 0.0], [0.0, 0.0, 24.5]], "symbols": ["Si", "Si", "Si", "Si", "Si", "Si", "Si", "O", "O", "O", "O", "O", "O", "O", "O", "O", "O", "O", "O", "O", "O", "Si", "Si", "Si", "Si", "Si", "Si", "Si", "O", "O", "O", "O", "O", "O", "O", "O", "O", "O", "O", "O", "O", "O", "H", "H", "H", "H", "H", "H", "H", "H", "H", "H", "H", "H", "H", "H", "O", "O", "Si", "O", "O", "Si", "O", "O", "Si", "O", "O", "O", "Si", "O", "O", "Si", "O", "O", "Si", "O", "O", "O", "Si", "O", "O", "Si", "O", "O", "Si", "O", "O", "O", "Si", "O", "O", "Si", "O", "O", "Si", "O", "O", "O", "Si", "O", "O", "Si", "O", "O", "Si", "O", "O", "O", "Si", "O", "O", "Si", "O", "O", "Si", "O", "Cl", "O", "O", "Si", "O", "O", "Si", "O", "O", "Si", "O", "H", "H", "H", "Cl", "H", "Cl", "Cl", "Cl", "H"], "positions": [[-0.493, 2.562, 3.098], [-1.413, 7.342, 3.098], [4.106, 0.968, 3.098], [3.186, 5.748, 3.098], [2.267, 10.528, 3.098], [7.786, 4.155, 3.098], [6.866, 8.935, 3.098], [0.478, 3.7, 3.697], [-0.442, 8.48, 3.697], [5.077, 2.107, 3.697], [4.157, 6.887, 3.697], [9.677, 0.514, 3.697], [8.757, 5.293, 3.697], [-5.042, 10.073, 3.697], [-2.709, 11.097, 4.291], [2.81, 4.724, 4.291], [1.891, 9.504, 4.291], [7.41, 3.131, 4.291], [6.49, 7.911, 4.291], [-0.869, 1.538, 4.291], [-1.789, 6.317, 4.291], [-3.974, 10.299, 4.89], [1.545, 3.926, 4.89], [0.625, 8.706, 4.89], [6.144, 2.333, 4.89], [5.224, 7.113, 4.89], [10.744, 0.739, 4.89], [-3.054, 5.519, 4.89], [0.299, 1.628, 2.0], [-0.621, 6.408, 2.0], [4.898, 0.035, 2.0], [3.978, 4.815, 2.0], [3.058, 9.595, 2.0], [8.578, 3.222, 2.0], [7.658, 8.001, 2.0], [-1.658, 3.46, 2.441], [-2.578, 8.24, 2.441], [2.942, 1.867, 2.441], [2.022, 6.647, 2.441], [7.541, 0.274, 2.441], [6.621, 5.054, 2.441], [5.701, 9.833, 2.441], [0.004, 0.703, 2.009], [-0.916, 5.483, 2.009], [-1.836, 10.263, 2.009], [3.683, 3.89, 2.009], [2.764, 8.669, 2.009], [8.283, 2.296, 2.009], [7.363, 7.076, 2.009], [10.314, 3.192, 2.192], [-3.484, 7.972, 2.192], [2.035, 1.599, 2.192], [1.115, 6.379, 2.192], [6.634, 0.006, 2.192], [5.714, 4.786, 2.192], [4.794, 9.565, 2.192], [2.06, 2.534, 5.561], [-4.605, 11.124, 6.113], [1.815, 1.454, 6.751], [0.356, 1.63, 7.388], [2.898, 1.578, 7.954], [-0.413, 2.285, 8.639], [0.539, 3.358, 9.388], [3.746, -0.408, 9.663], [2.553, -1.367, 10.193], [2.496, 2.344, 10.794], [1.123, 7.295, 5.485], [-5.584, 15.911, 6.081], [0.822, 6.248, 6.677], [-0.646, 6.466, 7.296], [1.9, 6.45, 7.847], [-1.372, 7.356, 8.417], [-0.402, 8.492, 9.016], [2.748, 4.814, 9.769], [1.747, 3.712, 10.388], [1.303, 7.198, 10.693], [6.617, 0.923, 5.502], [-0.062, 9.539, 6.085], [6.319, -0.126, 6.694], [4.876, 0.094, 7.351], [7.426, 0.087, 7.847], [4.141, 0.776, 8.619], [5.137, 1.828, 9.349], [8.229, -1.606, 9.764], [7.049, -2.565, 10.277], [7.085, 0.979, 10.868], [5.684, 5.696, 5.481], [-0.981, 14.356, 6.102], [5.433, 4.704, 6.732], [4.076, 5.069, 7.536], [6.615, 4.947, 7.785], [3.188, 5.888, 8.63], [3.914, 7.17, 9.303], [7.303, 3.382, 9.76], [6.3, 2.288, 10.366], [4.812, 7.548, 11.786], [4.728, 10.462, 5.468], [-1.933, 19.09, 6.083], [4.439, 9.431, 6.671], [3.007, 9.655, 7.379], [5.611, 9.673, 7.748], [2.227, 10.494, 8.531], [3.221, 11.593, 9.171], [6.341, 7.908, 9.578], [4.874, 8.071, 10.264], [4.65, 9.699, 10.327], [10.361, 4.153, 5.591], [3.627, 12.778, 6.091], [10.108, 3.091, 6.804], [8.753, 3.509, 7.579], [11.227, 3.084, 7.981], [7.861, 4.38, 8.613], [8.585, 5.649, 9.306], [12.064, 1.107, 9.696], [10.868, 0.147, 10.211], [9.374, 5.983, 11.764], [10.32, 0.803, 12.064], [9.389, 8.86, 5.41], [2.658, 17.504, 6.065], [9.092, 7.852, 6.625], [7.654, 8.114, 7.29], [10.247, 8.079, 7.721], [6.862, 8.923, 8.429], [7.791, 10.039, 9.134], [11.012, 6.42, 9.645], [9.513, 6.569, 10.269], [9.243, 8.185, 10.271], [9.567, 6.557, 12.51], [4.442, 6.679, 11.965], [7.932, 1.052, 11.329], [0.922, 4.49, 12.111], [0.884, 6.556, 11.283], [2.032, -0.791, 12.062], [6.033, -1.859, 11.89], [5.38, 3.195, 11.977], [3.273, 2.399, 11.37]], "held_atoms": [0, 1, 2, 3, 4, 5, 6, 7, 8, 9, 10, 11, 12, 13, 14, 15, 16, 17, 18, 19, 20, 21, 22, 23, 24, 25, 26, 27, 28, 29, 30, 31, 32, 33, 34, 35, 36, 37, 38, 39, 40, 41, 42, 43, 44, 45, 46, 47, 48, 49, 50, 51, 52, 53, 54, 55], "kicked_atoms": [74, 65, 135, 130], "direction_of_the_kick": [0, 0, 1], "moves_of_over_0.2_Å_by_the_end_of_the_trial_at_26.79_eV": {"O 59": [0.37, 0.47, 0.46], "Si 61": [0.02, 0.02, 0.38], "O 62": [-0.3, -0.52, 1.06], "O 65": [-0.11, 0.79, 4.0], "O 66": [0.1, 0.07, 0.25], "Si 68": [0.1, -0.07, 0.2], "O 70": [-0.2, -0.57, 0.43], "O 73": [0.14, 0.09, 0.83], "Si 74": [-0.12, 0.36, 3.41], "O 86": [-0.34, 0.03, 0.27], "Si 88": [-0.17, -0.09, 0.23], "O 89": [0.0, -0.4, 0.56], "Si 91": [-0.05, -0.25, 0.37], "O 92": [-0.12, -0.17, 0.31], "O 107": [0.26, 0.05, 0.14], "Si 108": [0.2, 0.07, 0.15], "O 109": [0.19, 0.01, 0.17], "O 110": [0.14, 0.16, 0.27], "O 113": [0.0, -0.19, 0.1], "H 128": [0.25, -0.01, 0.16], "Cl 130": [0.12, 0.14, 5.11], "H 131": [-0.28, -0.09, -0.23], "H 135": [-1.07, 1.62, 4.43]}}, "notes_on_the_results": {"doubts": ["A kick of 15.37 eV already tears Cl off the Si, which stays. So the kick that the Si needs doesn't show how strongly it's held."]}, "run_times": ["r²SCAN relaxation in VASP (136 atoms): 1,347 s on 32 vCPUs (Intel Xeon).", "single point in VASP (r²SCAN), 8 runs (132 to 136 atoms): 107 to 1,537 s each on 32 vCPUs (AMD EPYC, Intel Xeon).", "single points of a free atom or molecule in VASP, in several spin states (r²SCAN), 5 runs (3 to 4 atoms): 41 to 65 s each on 16 vCPUs (AMD EPYC, Intel Xeon).", "a leg of a r²SCAN trajectory in VASP, 26 runs (136 atoms): 1,135 to 5,137 s each on 32 vCPUs (AMD EPYC, Intel Xeon).", "single points in VASP (r²SCAN, r²SCAN+rVV10, PBEsol, RPBE), 2 runs (132 to 136 atoms): 161 to 937 s each on 32 vCPUs (AMD EPYC).", "single points of a free atom or molecule in VASP, in several spin states (r²SCAN, r²SCAN+rVV10, PBEsol, RPBE) (4 atoms): 79 s on 16 vCPUs (Intel Xeon).", "r²SCAN single point in VASP, with Bader's charges by critic2 (136 atoms): 208 s on 32 vCPUs (AMD EPYC).", "single points in VASP (r²SCAN, HSE06), 2 runs (132 to 136 atoms): 821 to 1,262 s each on 32 vCPUs (AMD EPYC).", "single points of a free atom or molecule in VASP, in several spin states (r²SCAN, HSE06) (4 atoms): 61 s on 16 vCPUs (AMD EPYC)."]}